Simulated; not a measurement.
{"step": "Al(CH3CH(CH2)CH3)2(iPr-amd)* → Al(CH3CH(CH2)CH3)(iPr-amd)* + CH3CH(CH2)CH3*", "abbreviations": {"CH3CH(CH2)CH3": "isobutyl, C4H9", "iPr-amd": "N,N'-diisopropylacetamidinate, C8H17N2"}, "face": "Ni₂Al₃(10-11)", "about": "Part of a network of reactions for the thermal atomic layer deposition of Ni2Al3 on itself. The slab was cut from the crystal at rev-vdW-DF2's lattice (a = 4.023, c = 4.895 Å), and is 8.5 Å thick, with its lowest 56% of atoms held and Al outermost. In rev-vdW-DF2 it had the lowest surface energy of 27 endings of 9 low-index faces that aren't polar, each in its smallest cell, at chemical potentials midway between those of the film's equilibria with its two neighbouring solids. In rev-vdW-DF2's tests of this slab with Cl, CO and an adatom, a finer k-mesh than the energies' moved an energy of adsorption by up to 0.01 eV (0.9%), a wider cell (where the site was the same) by 0.01 eV (0.9%), and more held layers by 0.04 eV (2.9%), where the percentages are of those energies' mean size.", "method": "Plane-wave PAW DFT in our DFT code. rev-vdW-DF2 made the structures and vibrations, from starts that learned potentials proposed, and r²SCAN+rVV10, optB88-vdW and RPBE are single points on those structures. optB88-vdW is close kin to rev-vdW-DF2, so their agreement shows little, and RPBE has no dispersion, so it binds large fragments too weakly. A star marks what is adsorbed. Each fragment is alone in its cell on a clean face, where a film that grows is crowded and rough. Energies are electronic, with no zero-point energy unless they say so. The slab is Al96Ni48, with its lowest 80 atoms held, in a cell of 1.93 nm² by 30 Å, with a dipole correction. Its k-mesh is 2×2 shifted for structures and 3×3 for energies, which are extrapolated from a Gaussian smearing of 0.2 eV. Each energy had a search for lower electronic states. rev-vdW-DF2's also tested for a magnet, and the other methods have spin only where it found one. Wavenumbers are with the slab held still, so by the reduced mass the stretch of a bond to one of its atoms is too low, by up to about half where that atom is much the lighter. Reactants and products are each at their lowest found, and apart, from runs that aren't among those timed here. Free molecules and solids were relaxed in rev-vdW-DF2 too, in cells and meshes of their own, and each method has one cutoff for them and the slab. Atoms count as bonded within 1.22 times the sum of their covalent radii plus 0.1 Å, and hollows of different stacking aren't told apart.", "search": "The learned potential PET-MAD began 18 scans and 40 guesses with the bonds half made, and refined the lowest, which it also tried at 24 other places. Another learned potential climbed from 32 copies of the lowest tops. A second search began from a low pose of Al(CH3CH(CH2)CH3)2(iPr-amd)* that DFT had relaxed. DFT tried 3 of the lowest paths, and a lower one may exist. Moves between sites and conformers are taken to be faster than the step. One calculator jumped between all these structures, which is the likely cause of any warning on its trajectory's energy.", "known_errors": ["Against 15 barriers of small molecules on Ru, Rh, Ir and NiAl, derived from measurements (three are those of functionals that match molecular beams, one of them RPBE), the mean absolute error was 0.41 eV (46% of the mean size) in rev-vdW-DF2, 0.50 (55%) in r²SCAN+rVV10, 0.35 (39%) in optB88-vdW and 0.16 (18%) in RPBE. On average rev-vdW-DF2 put the 7 from the gas 0.56 eV (77%) too low, the 5 splittings on the surface 0.29 eV (31%) too low and the 3 recombinations 0.28 eV (22%) too high. In rev-vdW-DF2, 29 differences between them of over 0.2 eV (0.87 on average) were 58% off, and 86% had the right sign. So rev-vdW-DF2 missed our pass mark (0.2 eV and 25%, with differences under 50% off and 85% right in sign). RPBE met it. Trends between faces are barely tested. No measured case had a halogen, a precursor or a large ligand, or was on Mo or a silicide.", "In all 26 whole reactions that were checked against tabulated enthalpies (of metal halides, carbonyls and RuO₄), all four methods put the way from the gaseous precursor to the film too far uphill, by a mean 1.6 to 1.9 eV a molecule (47% to 57% of the mean size). Their spread doesn't show this error, and how it's shared among the steps is unknown.", "A random 162 steps were searched again on PET-MAD alone, about three times as hard and from another seed. In rev-vdW-DF2 its top was over 0.1 eV lower (about 14% of a typical barrier) in 24, and that much higher in 11. Only 10 of the lower ones were converged saddles that lead to the products, and those were at most 0.5 eV lower.", "As a test of the program alone, VASP made r²SCAN+rVV10 single points on the same structures for 1099 steps of smaller fragments without spin. Its barriers differed from our DFT code's by a mean 0.004 eV (0.6% of their mean size), and by at most 0.03."], "outcome": "The top is a saddle that was converged on DFT's forces, with a negative curvature along its mode. DFT relaxations from its two sides gave the structures before and after it. Those could stop at 0.05 eV/Å, so either may be a shelf and no true minimum.", "top_above_the_reactants_eV": {"rev-vdW-DF2": 0.64, "r²SCAN+rVV10": 0.69, "optB88-vdW": 0.72, "RPBE": 0.73, "range": "0.09 eV, 13% of their mean size (0.08 eV without RPBE)"}, "top_above_the_free_molecule_eV": {"rev-vdW-DF2": -1.0, "r²SCAN+rVV10": -1.06, "optB88-vdW": -1.12, "RPBE": 1.71, "range": "2.83 eV, 231% of their mean size (0.12 eV without RPBE)", "signs": "differ, but only by RPBE's"}, "reaction_energy_eV": {"rev-vdW-DF2": -1.26, "r²SCAN+rVV10": -1.29, "optB88-vdW": -1.23, "RPBE": -1.36, "range": "0.13 eV, 10% of their mean size (0.06 eV without RPBE)", "signs": "agree"}, "rates": {"about": "By transition-state theory, at kT/h over the highest in free energy of the top and the two sides, with no tunnelling, diffusion or count of equivalent paths. Where two fragments meet, a constant is per site, and is to be multiplied by both coverages. The adsorbate's atoms vibrate harmonically on a rigid slab, with imaginary modes and those under 50 cm⁻¹ raised to that, which understates the entropy of what is loosely bound.", "°C": [200, 300, 400], "forward": {"rev-vdW-DF2_zero_point_change_to_the_top_eV": -0.03, "rev-vdW-DF2_prefactor_over_the_top_at_300_°C_per_s": "5.0e+12", "log10_rate_constant_per_s": {"rev-vdW-DF2": [6.2, 7.4, 8.2], "r²SCAN+rVV10": [5.6, 6.9, 7.8], "optB88-vdW": [5.3, 6.7, 7.6], "RPBE": [5.2, 6.6, 7.5], "range": [1.0, 0.8, 0.7], "range_without_RPBE": [0.9, 0.7, 0.6]}}, "backward": {"rev-vdW-DF2_zero_point_change_to_the_top_eV": 0.02, "rev-vdW-DF2_prefactor_over_the_top_at_300_°C_per_s": "1.1e+12", "log10_rate_constant_per_s": {"rev-vdW-DF2": [-8.4, -4.8, -2.3], "r²SCAN+rVV10": [-9.3, -5.5, -2.9], "optB88-vdW": [-8.9, -5.2, -2.6], "RPBE": [-10.5, -6.5, -3.7], "range": [2.1, 1.7, 1.4], "range_without_RPBE": [0.9, 0.7, 0.6]}}, "from_the_gas": {"about": "Of an ideal gas that is trapped at every collision, and then either leaves or takes this step, on 15 sites a nm².", "collisions_per_site_and_s_at_10_Pa": [4800.0, 4400.0, 4000.0], "log10_chance_per_collision": {"rev-vdW-DF2": [0.0, -0.6, -1.7], "r²SCAN+rVV10": [0.0, -0.3, -1.3], "optB88-vdW": [0.0, -0.1, -0.9], "RPBE": [-27.5, -24.3, -22.0], "range": [27.5, 24.2, 21.1], "range_without_RPBE": [0.0, 0.5, 0.8]}}}, "in_rev-vdW-DF2": {"apart": {"Al(CH3CH(CH2)CH3)2(iPr-amd)*": "C to 1 Al; N to 1 Al (×2)", "Al(CH3CH(CH2)CH3)(iPr-amd)*": "Al to 3 Al; C to 1 Al; N to 1 Al (×2)", "CH3CH(CH2)CH3*": "C to 1 Al"}, "along_the_path": {"before": {"eV_against_the_top_on_the_structures_mesh": -0.63, "parting_Al1–C15_Å": 2.02, "bonded": "C to 1 Al; N to 1 Al (×2)"}, "top": {"eV_against_the_top_on_the_structures_mesh": 0.0, "parting_Al1–C15_Å": 2.36, "bonded": "Al to 1 Al; C to 1 Al (×2); N to 1 Al (×2)"}, "after": {"eV_against_the_top_on_the_structures_mesh": -1.32, "parting_Al1–C15_Å": 3.62, "bonded": "Al to 3 Al; C to 1 Al (×2); N to 1 Al (×2)"}}, "at_the_top": {"bonds_to_the_slab_Å": {"Al1–Al(s)": [3.14], "C15–Al(s)": [2.36], "C32–Al(s)": [2.09], "N33–Al(s)": [2.04], "N44–Al(s)": [2.06]}, "own_bonds_Å": {"Al1–C2": 2.02, "C2–C5": 1.55, "C5–C7": 1.53, "C5–C11": 1.53, "Al1–C15": 2.36, "C15–C18": 1.52, "C18–C20": 1.53, "C18–C24": 1.53, "Al1–C32": 2.54, "C28–C32": 1.52, "Al1–N33": 2.04, "C32–N33": 1.57, "N33–C34": 1.51, "C34–C36": 1.53, "C34–C40": 1.53, "Al1–N44": 1.96, "C32–N44": 1.57, "N44–C45": 1.51, "C45–C47": 1.53, "C45–C51": 1.53}, "bader_charge_e": -1.83, "bader_charges_e": {"Al1": 2.16, "C2": -0.65, "C5": 0.09, "C7": 0.03, "C11": 0.03, "C15": -0.78, "C18": 0.09, "C20": 0.02, "C24": 0.02, "C28": 0.02, "C32": -0.12, "N33": -1.42, "C34": 0.31, "C36": 0.01, "C40": -0.0, "N44": -1.45, "C45": 0.31, "C47": -0.0, "C51": 0.0}, "work_function_eV": {"clean": 3.88, "with_it": 3.29}, "largest_move_of_a_slab_atom_Å": 0.36, "wavenumbers_cm-1": "484i 39 47 54 66 70 81 88 97 102 113 124 135 141 149 156 169 175 183 200 211 214 230 236 244 245 253 260 267 277 285 301 306 321 337 352 360 365 383 389 403 412 419 427 447 464 524 551 563 580 608 634 671 681 741 796 802 816 818 838 887 891 903 908 913 916 917 918 928 932 941 944 945 1014 1024 1031 1059 1060 1083 1084 1088 1109 1128 1142 1145 1148 1154 1161 1178 1204 1282 1290 1296 1297 1301 1304 1310 1318 1323 1328 1332 1339 1345 1357 1360 1362 1362 1365 1399 1415 1416 1419 1419 1426 1428 1432 1433 1434 1439 1439 1440 1442 1444 1448 1452 1454 1458 2871 2888 2889 2895 2900 2915 2916 2919 2919 2921 2924 2925 2928 2948 2961 2966 2970 2972 2973 2974 2985 2988 2991 2993 2993 2995 2997 3006 3012 3018 3019 3027 3030 3042 3059", "structure_Å": "Al1 0.00 0.00 2.79; C2 0.59 0.09 4.73; H3 1.64 -0.24 4.63; H4 0.67 1.15 5.02; C5 -0.03 -0.64 5.94; H6 -0.48 -1.60 5.64; C7 1.04 -0.95 6.99; H8 1.52 -0.02 7.34; H9 1.83 -1.60 6.57; H10 0.61 -1.46 7.87; C11 -1.14 0.20 6.59; H12 -0.73 1.15 6.96; H13 -1.95 0.44 5.88; H14 -1.60 -0.33 7.44; C15 1.07 -2.05 2.34; H16 1.79 -1.42 1.81; H17 0.06 -2.21 1.94; C18 1.55 -2.87 3.53; H19 1.09 -2.48 4.46; C20 1.13 -4.34 3.43; H21 1.64 -4.82 2.57; H22 0.04 -4.45 3.27; H23 1.41 -4.89 4.34; C24 3.06 -2.74 3.69; H25 3.37 -1.69 3.79; H26 3.42 -3.28 4.59; H27 3.58 -3.17 2.82; C28 -2.74 2.11 3.24; H29 -2.36 1.91 4.26; H30 -3.78 1.75 3.20; H31 -2.80 3.20 3.12; C32 -1.93 1.50 2.11; N33 -0.41 1.90 2.16; C34 0.01 2.91 3.21; H35 -0.44 2.61 4.16; C36 1.53 2.91 3.37; H37 1.81 3.45 4.28; H38 2.02 3.42 2.52; H39 1.96 1.90 3.43; C40 -0.42 4.37 2.94; H41 -0.24 4.97 3.85; H42 0.21 4.81 2.14; H43 -1.47 4.48 2.66; N44 -1.87 -0.07 2.20; C45 -2.75 -0.74 3.23; H46 -2.66 -0.17 4.16; C47 -4.23 -0.83 2.87; H48 -4.82 -1.13 3.76; H49 -4.40 -1.62 2.11; H50 -4.65 0.11 2.49; C51 -2.24 -2.16 3.51; H52 -2.32 -2.79 2.60; H53 -2.86 -2.62 4.29; H54 -1.20 -2.18 3.86; Al(s) 0.68 -0.25 -0.27; Al(s) 1.20 -2.90 0.14; Al(s) -2.66 2.02 0.22; Al(s) 0.17 2.36 0.26; Al(s) -1.94 -0.74 0.26"}}, "notes": ["Whatever has over nine atoms other than H is in a wider cell than the rest. Each energy is taken against its own cell's clean slab.", "In RPBE the reactant lies above the free molecule at this structure, so that method's rates here mean little.", "No barrier was sought between the gas and its adsorbed state."], "run_times": ["a search for a fragment's poses with the learned potential PET-MAD (198 atoms): 1,892 s on 16 vCPUs (AMD EPYC).", "a search for a step's saddles with the learned potential PET-MAD, 2 runs (198 atoms): 3,079 to 4,279 s each on 16 vCPUs (AMD EPYC, Intel Xeon).", "rev-vdW-DF2 search for a saddle and its ends in our DFT code, with the learned potential PET-MAD choosing the steps, 3 runs (198 atoms): 1,349 to 2,074 s each on 16 vCPUs (AMD EPYC, Intel Xeon).", "rev-vdW-DF2 relaxation of a slab in our DFT code (144 atoms): 128 s on 16 vCPUs (Intel Xeon).", "a run of our DFT code that needed more memory, 2 runs (144 to 198 atoms): 572 to 631 s each on 16 vCPUs (Intel Xeon).", "rev-vdW-DF2 single point on a slab in our DFT code, with a search for lower electronic states, 2 runs (144 to 198 atoms): 427 to 515 s each on 32 vCPUs (AMD EPYC, Intel Xeon).", "r²SCAN+rVV10 single point on a slab in our DFT code, with a search for lower electronic states, 2 runs (144 to 198 atoms): 364 to 510 s each on 16 vCPUs (AMD EPYC, Intel Xeon).", "optB88-vdW single point on a slab in our DFT code, with a search for lower electronic states, 2 runs (144 to 198 atoms): 144 to 301 s each on 16 vCPUs (AMD EPYC, Intel Xeon).", "RPBE single point on a slab in our DFT code, with a search for lower electronic states, 2 runs (144 to 198 atoms): 268 to 298 s each on 16 vCPUs (Intel Xeon).", "rev-vdW-DF2 single point on a slab in our DFT code, with a search for lower electronic states (144 atoms): 91 s on 16 vCPUs (Intel Xeon).", "searches for saddles and their ends with a learned potential, and not DFT (198 atoms): 46 s on one shared H100.", "rev-vdW-DF2 force constants of an adsorbate by finite differences in our DFT code, 9 runs (198 atoms): 1,657 to 6,688 s each on 16 vCPUs (AMD EPYC, Intel Xeon)."]}